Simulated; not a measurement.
{"formula": "Co6OF11", "space_group": "Cm", "property": "band gap and magnetic moments under pressure", "method": {"name": "r²SCAN+U (U = 2.3 eV on Co), from cells of slightly less and more volume with the shape and atoms relaxed, at 0 K", "program": "dft", "known_error": "In our tests of r²SCAN on nine mostly stiff crystals without moments, the gap's dE/d ln V was on average 1.0 eV from the measured one and its dE/dP 7 meV per GPa, though a soft crystal's error per GPa can be many times that, and those tests say nothing of a magnet's slopes."}, "notes": ["The remaining notes are on the crystal's structure and ground state.", "In our tests on five chlorides and bromides, the gap in r²SCAN with a U was up to 1.5 eV too narrow. We have tested no fluoride, whose gap may be several eV too narrow.", "r²SCAN+U can choose the wrong magnetic order, or give one to a crystal that really has none."], "values": {"gap_slope_with_pressure_meV_per_GPa": -26.2, "gap_slope_with_log_volume_eV": 3.1, "least_direct_gap_slope_with_log_volume_eV": null, "log_moment_slope_with_log_volume": 0.12, "hydrostatic_bulk_modulus_GPa": 118}, "structure": {"cell": {"a": 9.091, "b": 6.661, "c": 7.258, "beta": 110.01}, "sites": [["Co", "2a", 0, 0, 0], ["Co", "2a", 0.0066, 0, 0.4736], ["Co", "2a", 0.3214, 0, 0.3314], ["Co", "2a", 0.3313, 0, 0.8268], ["Co", "2a", 0.663, 0, 0.1588], ["Co", "2a", 0.668, 0, 0.6543], ["O", "2a", 0.094, 0, 0.2949], ["F", "2a", 0.232, 0, 0.0309], ["F", "2a", 0.4346, 0, 0.626], ["F", "2a", 0.5563, 0, 0.3588], ["F", "2a", 0.7665, 0, 0.9533], ["F", "2a", 0.9046, 0, 0.686], ["F", "4b", 0.1614, 0.1957, 0.6578], ["F", "4b", 0.3308, 0.3064, 0.3331], ["F", "4b", 0.4991, 0.1964, 0.9894]], "relaxed_in": "r²SCAN+U (U = 2.3 eV on Co)", "starting_structure": "a calculated one from the Alexandria database"}, "ground_state": {"method": "r²SCAN+U", "program": "dft", "energy_above_hull_meV_per_atom": 25, "band_gap_eV": 1.57, "magnetic_order": "ferrimagnetic"}, "notes_on_the_results": {"notes": ["With 2% less and more volume (steps of 0.02 in ln V), and the shape and atoms relaxed, in the same magnetic order, the pressure changes by +2.48 and −2.25 GPa, which is a bulk modulus of 118 GPa. Each 1% of volume changes a by 0.28%, b by 0.43% and c by 0.35%, and the angles too.", "The r²SCAN+U gap changes by −61 meV when squeezed and by +63 meV when stretched, so dE/d ln V is 3.10 eV and dE/dP is −26.2 meV per GPa.", "The least direct gap is given no slope, since the cell folds the bands of a smaller one.", "The integral of the spin density's size, which is 1.01 μB per atom, changes by −0.24% when squeezed and by +0.23% when stretched, so d ln m/d ln V is 0.12. The net moment doesn't change."]}, "run_times": {"this_property": ["r²SCAN+U relaxation in a fixed cell, 7 runs (18 atoms, 192 k-points, spin-polarised): from 25 s (2 steps) to 3.3 min (4 steps) on 16 vCPUs, summing to 12 min.", "r²SCAN+U single point with band energies, 3 runs (18 atoms, 192 k-points, bands at 54 k-points, spin-polarised): 52 to 69 s each on 16 vCPUs (Intel Xeon), summing to 2.9 min.", "Together these used 3.8 vCPU-hours."]}}